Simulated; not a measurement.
{"formula": "P2NHF4", "space_group": "P2_1/c", "property": "relaxed structure and formation energy", "method": {"name": "r²SCAN+rVV10", "program": "dft", "known_error": "On molecular and organic crystals with hydrogen in our tests, none with a Hubbard U, it put 14 formation energies 0.1 eV per atom below their measured enthalpies, and made volumes 5% too small, on average. Its competing phases and elements may have used any of our builds. Put on one zero, their energies agreed within 0.13 meV per atom in nine of ten, but about one magnetic run in fifty ended in another state."}, "notes": ["The hull is built from a list of measured and predicted phases of these elements, in the same method. Most of those were relaxed by a learned potential and then loosely by DFT, which in a few left the potential's cell as it was.", "The cohesive energy is relative to free atoms, and not to free molecules.", "A label such as P1 counts that element's sites, in the structure's order.", "Our list of phases has no other structure of this formula, so none was compared.", "In a crystal of molecules, the gap in r²SCAN+rVV10 was typically 35 to 45% narrower than by G₀W₀ in our tests."], "structure": {"cell": {"a": 8.262, "b": 4.557, "c": 13.632, "beta": 121.12}, "sites": [["P", "4e", 0.1944, 0.0822, 0.3483], ["P", "4e", 0.2117, 0.6643, 0.6572], ["N", "4e", 0.3075, 0.6186, 0.7993], ["H", "4e", 0.4336, 0.7161, 0.8556], ["F", "4e", 0.1821, 0.6479, 0.932], ["F", "4e", 0.2411, 0.4892, 0.1557], ["F", "4e", 0.3701, 0.2559, 0.448], ["F", "4e", 0.3915, 0.5823, 0.6483]], "relaxed_in": "r²SCAN+rVV10", "before_relaxation": {"source": "a measured one from the Crystallography Open Database", "space_group": "P2_1/c", "cell": {"a": 8.69, "b": 4.72, "c": 13.825, "beta": 120.16}, "sites": [["P", "4e", 0.201, 0.0825, 0.35], ["P", "4e", 0.2196, 0.6441, 0.6614], ["N", "4e", 0.3055, 0.6075, 0.7996], ["H", "4e", 0.404, 0.677, 0.852], ["F", "4e", 0.1883, 0.6421, 0.9301], ["F", "4e", 0.238, 0.526, 0.1563], ["F", "4e", 0.3659, 0.2478, 0.4459], ["F", "4e", 0.3901, 0.5683, 0.6536]]}}, "values": {"formation_energy_eV_per_atom": -1.775, "energy_above_hull_meV_per_atom": 132, "cohesive_energy_eV_per_atom": 4.0, "band_gap_eV": 5.03, "gap_is_direct": true, "least_direct_gap_eV": 5.03, "density_g_per_cm3": 2.31, "volume_Å3_per_atom": 13.73, "magnetic_order": "none", "dimensions_of_bonding": 0, "is_polar": false, "nearest_neighbours_Å": {"N–H": 1.02, "P–F": 1.59}, "neighbours": {"P1 and P2": "2 F at 1.59 to 1.60 Å and 1 N at 1.67 to 1.68 Å", "N": "1 H at 1.02 Å and 2 P at 1.67 and 1.68 Å (P–N–P 120°)", "H": "1 N at 1.02 Å, facing 1 F at 2.23 Å (N–H···F 137°)", "F1, F2, F3 and F4": "1 P at 1.59 to 1.60 Å"}, "lowest_mixture_of_other_formulas": [{"formula": "PNH3F5", "space_group": "P2_1/c", "share_of_atoms": 0.417, "formation_energy_eV_per_atom": -1.989, "structure_is_from": "the Materials Project"}, {"formula": "PNF2", "space_group": "Cmc2_1", "share_of_atoms": 0.333, "formation_energy_eV_per_atom": -1.964, "structure_is_from": "the Materials Project"}, {"formula": "PF5", "space_group": "P6_3/mmc", "share_of_atoms": 0.15, "formation_energy_eV_per_atom": -2.827, "structure_is_from": "the Materials Project"}, {"formula": "P", "share_of_atoms": 0.1}], "energy_above_that_mixture_meV_per_atom": 132}, "measured": ["Measured at an unlisted temperature: a = 8.690 Å, b = 4.720 Å, c = 13.825 Å and β = 120.16° (Journal of the Chemical Society. Dalton Transactions, Inorganic Chemistry, page 1192, 1979; COD 4031374). The relaxed volume is 10.4% smaller. In the measured cell, the relaxed fractional coordinates put every atom but H within 0.18 Å of its measured place, and every H within 0.30 Å. A measured place of H is often rough, above all where it was found with X-rays, which hardly see H and put it too near the atom that it is bonded to.", "Measured: volume 15.32 Å³/atom (diffraction)."], "notes_on_the_results": {"notes": ["DFT reaches this structure both by itself and after a learned potential has taken the relaxation's first steps. No distortion of lower symmetry was looked for, except any that an order of spins or orbitals brings, so the crystal may be unstable against one.", "Its volume ends 10% smaller than in the measured structure from which it began. The calculation leaves out thermal and zero-point expansion.", "Through its 1 N and 2 F, each P shares a corner with 1 P (P–N–P 120°).", "The strongest bonds, judged by their lengths, form separate P₂NHF₄ groups, and the shortest contact between those is H–F at 2.23 Å. Between atoms other than H it is F–F at 2.82 Å.", "The formation energy is relative to black P (measured enthalpies usually start from red P or else from white P, which lies higher), N₂ molecules, H₂ molecules and F₂ molecules.", "The relaxed crystal is itself among the listed phases, one from the Materials Project, and the Materials Project or the COD lists a sample in its space group.", "No moments survive from a start with parallel spins.", "The band gap is direct, at Γ."]}, "run_times": {"relaxation_and_ground_state": ["The learned potential PET-MAD, first guess at the structure, which DFT may not use (32 atoms): 20 s on 4 vCPUs (AMD EPYC).", "r²SCAN+rVV10 single point, 2 runs (32 atoms, 24 k-points, spin-polarised): 6 to 16 s each on 16 vCPUs.", "r²SCAN+rVV10 relaxation, 4 runs (32 atoms): from 8 s (16 k-points, 8 steps) to 24 s (24 k-points, 12 steps) on 16 vCPUs, summing to 57 s.", "r²SCAN+rVV10 single point with band energies, 2 runs (32 atoms, 24 k-points): 4 s (bands at 11 k-points) and 17 s (bands at 72 k-points) on 16 vCPUs.", "Together these used 28 vCPU-minutes."]}}